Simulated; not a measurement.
{"film": "amorphous SiOₓ with x = 1.5", "guest": "Ru", "method": "Plane-wave PAW DFT in our DFT code, at Γ, in fixed periodic cells with one added atom of the guest. Many starts were proposed by a learned potential, and r²SCAN found every structure here, with a cutoff of 330 eV, coarse grids and a held total spin. Energies are single points at those structures, with a free spin and the program's search for lower electronic states, in r²SCAN, r²SCAN+rVV10 and PBEsol at 570 eV, and in HSE06 and DD-PBE0 at 510 eV. (The cutoffs are smooth, and the program's warnings quote their upper ends, 10% higher.) Another method may prefer another site, spin or path than r²SCAN's. DD-PBE0 is PBE0 with 1/ε∞ of exact exchange, here 0.39. A full shell with a wide gap was tested for a magnetic state only in r²SCAN. There is no spin–orbit coupling, and no thermal or zero-point term. A cell's highest filled and lowest empty Kohn–Sham levels are given where they lie at the guest, shifted for its images, which can put them outside the gap.", "cells": "The film is modelled by 5 periodic cells, with no surface, which were chosen from 12 for a low energy and a wide gap. Each was built from chosen groups, with no dangling bond, by Wooten, Winer and Weaire's bond switching on our own rough springs, at a chosen 2.2 g/cm³, so its chemistry is assumed, and a deposited film has more defects. The learned potential PET-MAD-S 1.6 then relaxed each, with or without a brief anneal, and kept whichever of 60 or more local disturbances lowered it, and r²SCAN+rVV10 relaxed it to zero stress. This record uses 2 of them.", "check_against_measurements": "We found no measured energy of solution or charge level to check these against. Ten ions' bonds in silica, two silicate glasses and As₂Se₃ were a mean of 3.7% from those in X-ray absorption, and mostly too long, which missed our mark of 3%. The measured ions have compensating charges nearby, which these lack, and six are in a glass of another composition.", "known_errors": "Cells scatter by a median 0.14 eV, and in 10 trials another seed's first search moved the stablest energy by a mean of 0.15 eV (each about 6% of a typical one), and at worst by 0.65 eV. In cells four times as large, 9 energies at charge +1 moved by a mean of 0.02 eV (about 1%), 16 at +2 by 0.10 eV (2%), and 10 at higher charges by 0.25 eV (5%), and at worst by 0.53 eV. About a tenth of charged sites have a potential that is centred away from the guest, and can be further off. VASP's r²SCAN, at the same structures, differed from 21 energies of solution by a mean of 0.04 eV (1.5%). A search twice as hard found a site over 0.1 eV lower for 16 of 81 charges, and ended that much higher for 3. Real films have rarer and deeper sites, and other defects, than a few small cells do, and their density may differ.", "film_alone": {"atoms_in_a_cell": {"Si": 44, "O": 66}, "density_g_per_cm3": 2.22, "r²SCAN_permittivity_at_Γ_as_a_median_of_three_cells": {"static": 4.45, "optical": 2.58}, "gap_at_Γ_eV": {"r²SCAN": 3.25, "r²SCAN+rVV10": 3.2, "PBEsol": 2.83, "HSE06": 4.02, "DD-PBE0": 5.84}}, "definitions": "An energy of solution is that of moving one atom from its own crystal (hcp Ru, relaxed in each semilocal method on a dense mesh), or from the vacuum, to the lowest site found in a cell. Any electrons go to or from the middle of that method's gap. A real contact sets another Fermi level, and each eV higher adds the charge × 1 eV, so a negative energy needn't mean that the metal dissolves. A charge is the whole cell's, and needn't be the guest's oxidation state. Its images are corrected by Kumagai and Oba's scheme. Charges from −1 to +3 were tried. A learned potential relaxed over 100 starts in a cell, in its voids and its bonds, and at each charge r²SCAN relaxed the lowest few and some others. In cell 2 r²SCAN also started from low sites found there for Rh. The guest replaces no atom, so a slow reaction with the film could end lower. A charge has values only if r²SCAN leaves no loose electron, hole or spin in the film in at least half of the cells, though the film's own bonds may take up or give a pair of electrons. A level under 0 or over the gap lies in a band. Two of the film's atoms count as bonded up to 0.33 Å over their covalent radii's sum, unless both are Si, Ge, B or P and they share two or more N, O or C neighbours. A bond is listed as broken or made only if their distance also changes by over 0.5 Å, and a metal's contacts with metals, Si or Ge aren't listed.", "stablest_charge_at_mid-gap": {"r²SCAN": "0", "r²SCAN+rVV10": "0", "PBEsol": "0", "HSE06": "0", "DD-PBE0": "0"}, "its_mean_energy_of_solution_eV": {"from_its_crystal": {"r²SCAN": 1.32, "r²SCAN+rVV10": 1.33, "PBEsol": 1.4}, "from_the_free_atom": {"r²SCAN": -4.95, "r²SCAN+rVV10": -5.34, "PBEsol": -6.37, "HSE06": -4.08, "DD-PBE0": -3.41}}, "references'_moments_μB": {"the_free_atom": 4.0}, "mean_charge_levels_over_the_valence_edge_eV": {"r²SCAN": {"+2/+1": -0.37, "+1/0": 0.44, "0/−1": 2.53}, "r²SCAN+rVV10": {"+2/+1": -0.38, "+1/0": 0.43, "0/−1": 2.51}, "PBEsol": {"+2/+1": -0.41, "+1/0": 0.19, "0/−1": 2.27}, "HSE06": {"+2/+1": 0.15, "+1/0": 0.85, "0/−1": 3.01}, "DD-PBE0": {"+2/+1": 1.1, "+1/0": 1.83, "0/−1": 4.02}}, "methods_agree_on": {"the_stablest_charge": true, "the_sign_from_its_crystal": true, "the_sign_from_the_free_atom": true}, "by_charge": {"−1": {"mean_from_its_crystal_eV": {"r²SCAN": 2.23, "r²SCAN+rVV10": 2.24, "PBEsol": 2.25}, "mean_from_the_free_atom_eV": {"r²SCAN": -4.04, "r²SCAN+rVV10": -4.43, "PBEsol": -5.52, "HSE06": -3.08, "DD-PBE0": -2.31}, "r²SCAN_lowest_sites": {"cell 1": {"from_its_crystal_eV": 2.24, "charge_correction_in_that_eV": 0.35, "film's_bonds_changed": {"broken": {"Si–Si": 3, "Si–O": 2}, "made": {"Si–Si": 1, "Si–O": 2}}, "neighbours_Å": "Si 2.13, Si 2.28, Si 2.31, Si 2.45, Si 2.46", "cell's_moment_μB": 1.0, "guest's_Hirshfeld_moment_μB": 0.33, "highest_filled_level": {"over_the_film's_valence_edge_eV": 3.1, "share_on_the_guest": 0.27}, "lowest_empty_level": {"over_the_film's_valence_edge_eV": 3.79, "share_on_the_guest": 0.28}, "atoms_within_3.6_Å_of_the_guest_xyz": "Si -1.62 -0.28 -1.35; Si 1.36 -0.26 -1.81; Si -0.31 -1.84 1.36; Si -1.83 1.54 0.54; Si 1.87 -1.41 0.75; O 1.58 1.49 2.03; O -1.68 1.24 2.15; Si 2.82 0.53 1.48; O -0.87 -1.35 2.86; O 0.53 -1.12 -3.04; Si 1.25 2.02 -2.26; O 0.63 3.07 -1.13; O -2.98 -1.11 -1.12; O -1.90 0.42 -2.81; Si -0.95 3.30 -0.72; Si -1.86 -0.10 3.08"}, "cell 2": {"from_its_crystal_eV": 2.22, "charge_correction_in_that_eV": 0.36, "film's_bonds_changed": {"broken": {"Si–Si": 3}}, "neighbours_Å": "Si 2.13, Si 2.20, Si 2.35, Si 2.37, O 2.59", "cell's_moment_μB": 1.0, "guest's_Hirshfeld_moment_μB": 0.45, "highest_filled_level": {"over_the_film's_valence_edge_eV": 2.33, "share_on_the_guest": 0.35}, "lowest_empty_level": {"over_the_film's_valence_edge_eV": 3.15, "share_on_the_guest": 0.36}, "atoms_within_3.6_Å_of_the_guest_xyz": "Si 0.47 -1.91 -0.82; Si -0.72 0.75 -1.95; Si 0.26 -1.07 2.08; Si -2.33 -0.24 0.35; O 2.27 1.06 0.65; Si 2.22 0.19 2.07; O -0.61 -3.10 -0.92; O -1.49 2.22 -2.07; O -2.78 -0.30 1.96; O -1.41 -0.16 -3.13; O 1.76 -2.58 -1.55; O -0.90 3.36 0.39; O -0.38 2.30 2.73"}}}, "0": {"mean_from_its_crystal_eV": {"r²SCAN": 1.32, "r²SCAN+rVV10": 1.33, "PBEsol": 1.4}, "mean_from_the_free_atom_eV": {"r²SCAN": -4.95, "r²SCAN+rVV10": -5.34, "PBEsol": -6.37, "HSE06": -4.08, "DD-PBE0": -3.41}, "r²SCAN_lowest_sites": {"cell 1": {"from_its_crystal_eV": 1.04, "film's_bonds_changed": {"broken": {"Si–O": 2, "Si–Si": 2}, "made": {"Si–Si": 1, "Si–O": 2}}, "neighbours_Å": "Si 2.14, Si 2.28, Si 2.29, Si 2.50, Si 2.52", "cell's_moment_μB": 0, "highest_filled_level": {"over_the_film's_valence_edge_eV": 0.51, "share_on_the_guest": 0.25}, "lowest_empty_level": {"over_the_film's_valence_edge_eV": 2.73, "share_on_the_guest": 0.27}, "atoms_within_3.6_Å_of_the_guest_xyz": "Si -1.65 -0.39 -1.30; Si 1.38 -0.49 -1.75; Si -0.26 -1.89 1.27; Si -1.93 1.49 0.57; Si 1.92 -1.48 0.68; O 1.51 1.32 2.07; O -1.75 1.13 2.16; O 0.57 2.84 -1.03; Si 1.23 1.85 -2.20; O -0.92 -1.43 2.72; Si 2.80 0.43 1.52; O 0.53 -1.34 -2.95; O -1.90 0.29 -2.75; O -2.98 -1.23 -1.03; Si -1.01 3.20 -0.71"}, "cell 2": {"from_its_crystal_eV": 1.6, "film's_bonds_changed": {"broken": {"Si–Si": 3}}, "neighbours_Å": "Si 2.13, Si 2.23, Si 2.39, Si 2.41, O 2.48", "cell's_moment_μB": 0, "highest_filled_level": {"over_the_film's_valence_edge_eV": 0.56, "share_on_the_guest": 0.3}, "lowest_empty_level": {"over_the_film's_valence_edge_eV": 2.03, "share_on_the_guest": 0.36}, "atoms_within_3.6_Å_of_the_guest_xyz": "Si 0.40 -1.93 -0.82; Si -0.68 0.65 -2.03; Si -2.34 -0.37 0.31; Si 0.32 -1.18 2.08; O 2.28 0.81 0.56; Si 2.30 0.04 2.05; O -0.84 3.08 0.33; O -1.51 2.07 -2.13; O -0.64 -3.10 -1.06; O -2.70 -0.37 1.93; O 1.80 -2.47 -1.39; O -0.36 2.10 2.66; O -1.30 -0.32 -3.19"}}}, "+1": {"mean_from_its_crystal_eV": {"r²SCAN": 2.5, "r²SCAN+rVV10": 2.5, "PBEsol": 2.62}, "mean_from_the_free_atom_eV": {"r²SCAN": -3.77, "r²SCAN+rVV10": -4.17, "PBEsol": -5.15, "HSE06": -2.91, "DD-PBE0": -2.32}, "r²SCAN_lowest_sites": {"cell 1": {"from_its_crystal_eV": 2.33, "charge_correction_in_that_eV": 0.33, "film's_bonds_changed": {"broken": {"Si–O": 2, "Si–Si": 2}, "made": {"Si–O": 2}}, "neighbours_Å": "Si 2.17, Si 2.27, Si 2.35, Si 2.52, Si 2.53, O 2.62", "cell's_moment_μB": 1.0, "guest's_Hirshfeld_moment_μB": 0.35, "highest_filled_level": {"over_the_film's_valence_edge_eV": -0.34, "share_on_the_guest": 0.25}, "lowest_empty_level": {"over_the_film's_valence_edge_eV": 0.37, "share_on_the_guest": 0.29}, "atoms_within_3.6_Å_of_the_guest_xyz": "Si -1.59 -0.36 -1.43; Si -0.23 -1.96 1.12; Si 1.39 -0.42 -1.85; Si 1.99 -1.46 0.48; Si -1.94 1.58 0.37; O -1.56 0.99 1.85; O 1.54 1.32 1.94; O -0.89 -1.52 2.57; O 0.62 2.86 -1.19; Si 2.84 0.48 1.37; Si 1.30 1.90 -2.36; O 0.57 -1.30 -3.02; O -2.93 -1.17 -1.14; O -1.79 0.30 -2.89; Si -1.88 -0.27 2.87; Si -0.95 3.24 -0.92"}, "cell 2": {"from_its_crystal_eV": 2.68, "charge_correction_in_that_eV": 0.32, "film's_bonds_changed": {"broken": {"Si–Si": 3}}, "neighbours_Å": "Si 2.17, Si 2.21, Si 2.42, Si 2.44, O 2.46", "cell's_moment_μB": 1.0, "guest's_Hirshfeld_moment_μB": 0.39, "highest_filled_level": {"over_the_film's_valence_edge_eV": -0.62, "share_on_the_guest": 0.29}, "lowest_empty_level": {"over_the_film's_valence_edge_eV": 0.35, "share_on_the_guest": 0.36}, "atoms_within_3.6_Å_of_the_guest_xyz": "Si 0.45 -1.95 -0.85; Si -0.82 0.42 -2.01; Si 0.33 -1.30 2.02; Si -2.39 -0.40 0.27; O 2.29 0.78 0.42; Si 2.34 -0.03 1.89; O -0.76 2.91 0.27; O -1.38 1.94 -2.18; O -0.32 2.00 2.61; O -2.69 -0.37 1.90; O -0.59 -3.12 -1.10; O 1.86 -2.43 -1.39; O -1.38 -0.53 -3.18"}}}, "+2": {"mean_from_its_crystal_eV": {"r²SCAN": 4.5, "r²SCAN+rVV10": 4.48, "PBEsol": 4.44}, "mean_from_the_free_atom_eV": {"r²SCAN": -1.77, "r²SCAN+rVV10": -2.19, "PBEsol": -3.33, "HSE06": -1.05, "DD-PBE0": -0.5}, "r²SCAN_lowest_sites": {"cell 1": {"from_its_crystal_eV": 4.24, "charge_correction_in_that_eV": 1.29, "film's_bonds_changed": {"broken": {"Si–Si": 2, "Si–O": 1}, "made": {"Si–O": 3}}, "neighbours_Å": "Si 2.23, O 2.24, Si 2.31, Si 2.33, Si 2.41", "cell's_moment_μB": 0, "lowest_empty_level": {"over_the_film's_valence_edge_eV": 0.07, "share_on_the_guest": 0.4}, "atoms_within_3.6_Å_of_the_guest_xyz": "Si -1.90 -0.90 -0.74; O 1.19 1.04 1.59; Si -1.03 1.73 -1.13; Si 1.12 -1.55 -1.32; Si -0.35 -1.67 1.70; O 0.44 2.19 -1.56; Si 0.38 0.19 2.79; O 2.34 -0.68 -1.93; O -1.79 2.65 0.01; O 1.86 -2.64 -0.31; O -2.12 -1.93 -1.95; O 0.43 -2.45 -2.47; O -3.13 -1.52 0.54; O -2.00 1.64 -2.43"}, "cell 2": {"from_its_crystal_eV": 4.76, "charge_correction_in_that_eV": 1.31, "film's_bonds_changed": {"broken": {"Si–Si": 2}}, "neighbours_Å": "Si 2.19, Si 2.25, Si 2.29, O 2.39, Si 2.62", "cell's_moment_μB": 0, "lowest_empty_level": {"over_the_film's_valence_edge_eV": -0.51, "share_on_the_guest": 0.34}, "atoms_within_3.6_Å_of_the_guest_xyz": "Si 0.38 -1.92 -0.97; Si -1.16 0.39 -1.89; Si 0.03 -1.30 1.89; O 2.21 0.90 0.22; Si -2.59 -0.33 0.24; Si 2.19 0.05 1.64; O -0.88 3.02 0.25; O -1.39 1.97 -2.14; O -0.72 -3.04 -1.10; O -0.47 2.07 2.57; O 1.73 -2.42 -1.61; O -2.85 -0.22 1.84; O -1.69 -0.53 -3.08; O 0.86 -2.65 2.21"}}}}, "charges_with_no_value": {"+3": "In r²SCAN a hole lies in the film, or in a new bond between its anions, in most or all of the cells."}, "doubts": ["Some of these results are doubtful; see the notes after them."], "notes_on_the_results": {"doubts": ["At charge +2 in cell 1, the film ends 0.16 eV lower in r²SCAN once the guest is taken out again, and that gain isn't counted."]}, "run_times": ["the guest's starting places, by geometry alone, 2 runs: 12 to 14 s each on 4 vCPUs (AMD EPYC).", "relaxations with a learned potential, and not DFT, 20 runs (111 atoms): 4 to 21 s each on one shared H100.", "relaxations at each charge, in r²SCAN at the searches' cutoff, in our DFT code, 2 runs (111 atoms): 5,393 to 5,576 s each on 16 vCPUs (Intel Xeon Platinum 8259CL, Intel Xeon Platinum 8375C).", "relaxations at each charge, in r²SCAN at the searches' cutoff, in our DFT code, 5 runs (111 atoms): 234 to 1,150 s each on 4 vCPUs (AMD EPYC 9755, AMD EPYC 9845, Intel Xeon).", "single points in r²SCAN, then r²SCAN+rVV10, then PBEsol, with the search for lower states, in our DFT code, 10 runs (110 to 111 atoms): 56 to 577 s each on 8 vCPUs (AMD EPYC, Intel Xeon).", "single points in HSE06, then DD-PBE0, with the search for lower states, in our DFT code, 2 runs (110 atoms): 13 to 14 s each on one H200.", "relaxations of the film with the guest taken out, in r²SCAN at the searches' cutoff, in our DFT code, 2 runs (110 atoms): 351 to 376 s each on 4 vCPUs (AMD EPYC, Intel Xeon).", "single points in r²SCAN, with the search for lower states, in our DFT code (110 atoms): 177 s on 8 vCPUs (AMD EPYC).", "single points in HSE06, then DD-PBE0, with the search for lower states, in our DFT code, 3 runs (111 atoms): 25 to 37 s each on one H100.", "single points in HSE06, then DD-PBE0, with the search for lower states, in our DFT code, 5 runs (111 atoms): 516 to 1,264 s each on 16 vCPUs (AMD EPYC, Intel Xeon).", "the free atom in r²SCAN, in our DFT code (1 atoms): 29 s on 8 vCPUs (AMD EPYC).", "the free atom in r²SCAN+rVV10, in our DFT code (1 atoms): 34 s on 8 vCPUs (AMD EPYC).", "the free atom in PBEsol, in our DFT code (1 atoms): 9 s on 8 vCPUs (AMD EPYC).", "the free atom in HSE06, in our DFT code (1 atoms): 70 s on 8 vCPUs (AMD EPYC).", "the free atom in DD-PBE0, in our DFT code (1 atoms): 137 s on 8 vCPUs (AMD EPYC).", "the guest's own crystal, relaxed in r²SCAN, in our DFT code (2 atoms): 16 s on 8 vCPUs (AMD EPYC).", "the guest's own crystal, relaxed in r²SCAN+rVV10, in our DFT code (2 atoms): 17 s on 8 vCPUs (AMD EPYC).", "the guest's own crystal, relaxed in PBEsol, in our DFT code (2 atoms): 9 s on 8 vCPUs (AMD EPYC)."]}